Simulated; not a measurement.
{"formula": "Tl2SnO3", "space_group": "Pnma", "property": "Mössbauer parameters", "of": {"nucleus": "119Sn"}, "method": {"name": "r²SCAN", "program": "dft", "known_error": "In our tests its isomer shifts missed 27 measured ones by 0.12 mm/s on average, and its splittings were typically a quarter off, and too large for tin(II)."}, "notes": ["The parameters are for atoms at rest. Velocities are for the γ ray of 23.87 keV. The splitting has the sign of eQVzz, for the excited level's tabulated quadrupole moment Q of −132 mb (Stone, IAEA, INDC(NDS)-0833, 2021).", "The isomer shift is against CaSnO₃ or SnO₂, from the density at the nucleus by a straight line that is fitted to the measured shifts of 27 sites. How well it ranks similar crystals hasn't been tested.", "Spin–orbit coupling is left out, which can move the gradients at and beside Tl and Sn. In our tests it moved some heavy elements' by next to nothing, and Bi's in Bi₂Se₃ by over half.", "The remaining notes are on the crystal's structure and ground state.", "The gap in r²SCAN is typically 20 to 30% too narrow, by our tests."], "values": {"sites": {"Sn": {"isomer_shift_mm_per_s": 0.3, "quadrupole_splitting_mm_per_s": -0.75, "Vzz_1e21_V_per_m2": 8.83, "asymmetry": 0.36, "Vzz_axis": "at 83° to its shortest bond (to O)"}}}, "structure": {"cell": {"a": 10.265, "b": 3.247, "c": 12.603}, "sites": [["Tl", "4c", 0.1416, 0.25, 0.1063], ["Tl", "4c", 0.2975, 0.25, 0.3469], ["Sn", "4c", 0.0348, 0.25, 0.6102], ["O", "4c", 0.049, 0.25, 0.3115], ["O", "4c", 0.2046, 0.25, 0.692], ["O", "4c", 0.3945, 0.25, 0.0123]], "relaxed_in": "r²SCAN", "starting_structure": "a calculated one from the Materials Project"}, "ground_state": {"method": "r²SCAN", "program": "dft", "energy_above_hull_meV_per_atom": 0, "magnetic_order": "none"}, "notes_on_the_results": {"notes": ["By Löwdin's projections, Sn's valence shell holds 0.86 s and 1.47 p electrons, of which the p orbital along the axis of Vzz holds 0.47 electrons, and the two across it 0.50 each on average. These counts move charge from anions to cations, so they compare only between sites with like neighbours, and to about 0.03 electron. In our tests an imbalance of under 0.2 electron followed the gradient poorly. In a few test crystals an s electron was worth about +3.6 mm/s of shift, and a p electron −0.4."]}, "run_times": {"this_property": ["r²SCAN single point with electric field gradients (24 atoms, 108 k-points): 20 s on 16 vCPUs (AMD EPYC).", "r²SCAN single point (24 atoms, 108 k-points): 17 s on 16 vCPUs (AMD EPYC).", "Together these used 9.9 vCPU-minutes."]}}